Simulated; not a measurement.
{"formula": "NaCa3RuO6", "space_group": "R-3c", "property": "Mössbauer parameters", "of": {"nucleus": "99Ru"}, "method": {"name": "r²SCAN", "program": "dft", "known_error": "In our tests its isomer shifts missed 11 measured ones by 0.06 mm/s on average, of a range of 1.9."}, "notes": ["The parameters are for atoms at rest. Velocities are for the γ ray of 89.4 keV. The coupling is eQVzz, for the excited level's tabulated quadrupole moment Q of +231 mb (Stone, IAEA, INDC(NDS)-0833, 2021).", "The hyperfine field rests on the calculated magnetic order, leaves out its orbital and dipolar parts, which can be as large, and isn't given as a value. In our tests on two oxides, with parallel spins, it was 0.9 and 2.9 times the measured one.", "The isomer shift is against Ru metal, from the density at the nucleus by a straight line that is fitted to the measured shifts of 11 sites. Four of those are complex ions, which we calculated in salts of our own choice. We haven't compared this nucleus's calculated couplings with measured ones.", "The gradients are those of the magnetic state, whose order, uneven filling of the orbitals or slight distortion can give a site a gradient or an asymmetry that the structure's symmetry forbids.", "The gradient at Ru depends on how its open d shell is filled, which spin–orbit coupling, left out here, can change. In our tests on four salts of Fe with nearly degenerate d orbitals, the splittings were mostly 1.6 to 3 times too large.", "The remaining notes are on the crystal's structure and ground state.", "r²SCAN can choose the wrong magnetic order, or give one to a crystal that really has none."], "caution": "The crystal's structure or ground state is in some doubt; see the notes after the results.", "values": {"sites": {"Ru": {"isomer_shift_mm_per_s": 0.09, "quadrupole_coupling_mm_per_s": 0.06, "Vzz_1e21_V_per_m2": 0.84, "asymmetry": 0, "Vzz_axis": "along c", "contact_hyperfine_field_T": null}}}, "structure": {"cell": {"a": 9.209, "c": 11.133}, "sites": [["Na", "6a", 0, 0, 0.25], ["Ca", "18e", 0.3557, 0, 0.25], ["Ru", "6b", 0, 0, 0], ["O", "36f", 0.0309, 0.1886, 0.3999]], "relaxed_in": "r²SCAN", "starting_structure": "a calculated one from the Materials Project"}, "ground_state": {"method": "r²SCAN", "program": "dft", "energy_above_hull_meV_per_atom": 0, "magnetic_order": "antiferromagnetic"}, "notes_on_the_results": {"notes": ["At Ru the calculation gives a contact hyperfine field of size 47.6 T.", "By Löwdin's projections, Ru's d orbitals hold 6.02 electrons, and dxy + dx²−y² − (dxz + dyz)/2 − dz² is −0.01, with z along the axis of Vzz. These counts move charge from anions to cations, so they compare only between sites with like neighbours, and to about 0.03 electron. A positive imbalance makes Vzz more positive, but uneven p orbitals, which aren't counted, often outweigh it.", "The remaining notes are on the crystal's structure and ground state.", "Without a U, the gap in r²SCAN of a compound with moments on an open d shell can be several times too narrow.", "The ground state leaves out spin–orbit coupling, which is strong on Ru, and can change or remove the moments, and with them the order and any gap."]}, "run_times": {"this_property": ["r²SCAN single point with electric field gradients (22 atoms, 128 k-points, spin-polarised): 16 s on 16 vCPUs (AMD EPYC).", "r²SCAN single point (22 atoms, 128 k-points, spin-polarised): 19 s on 16 vCPUs (AMD EPYC).", "Together these used 9.3 vCPU-minutes."]}}